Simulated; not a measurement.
{"formula": "Rb6OCl4", "space_group": "R-3c", "property": "orbital make-up of the electronic states", "method": {"name": "r²SCAN+rVV10, with Löwdin's projections of the states", "program": "our DFT code", "known_error": "In our tests on 61 crystals, our DFT code and VASP agreed within 0.05 eV on a centre and 1 point on a share nine times in ten, but another choice of orbitals often changes a share by 10 to 60% of itself, and typically moves a centre by 0.1 eV, or by 0.3 for an early metal's d and 0.7 for a metal's p."}, "notes": ["Our DFT code projects the states on free atoms' orbitals, made orthogonal by Löwdin's method, and our own script averages over energy, so counts and shares are approximate.", "A shell's centre is the mean energy of the middle 80% of its filled states, over all its element's atoms, and its marks are the means around their 10% and 90% points. Its count includes its share of the bonds, so a formally empty shell has one too.", "What a shell has below the lowest energy that is counted, as in the 2s bands of N, O and F, is left out, so its count can be short.", "Energies are from the valence-band top, and states are counted down to −12 eV, or −17 for Rb 4p. A shell may have gaps between its marks, so its centre is a mean and needn't be a level. Weight in a distant band can pull a mark far out, and the centre too.", "The shares of the highest filled and the lowest empty state are means over any states that are degenerate with them. Those within 0.3 eV can differ, since a flatter band nearby can outweigh that state.", "These states are calculated without spin–orbit coupling, which would split Rb 4p.", "The remaining notes are on the crystal's structure and ground state.", "The gap in r²SCAN+rVV10 is typically 20 to 30% too narrow, by our tests."], "caution": "Some of these results are doubtful; see the notes after them.", "structure": {"cell": {"a": 12.431, "c": 15.782}, "sites": [["Rb", "36f", 0.0297, 0.1879, 0.4008], ["O", "6b", 0, 0, 0], ["Cl", "6a", 0, 0, 0.25], ["Cl", "18e", 0.3771, 0, 0.25]], "relaxed_in": "r²SCAN+rVV10", "starting_structure": "a calculated one from the Materials Project"}, "values": {"filled_shells": {"Rb 4p": {"electrons_per_atom": 6.0, "centre_eV": -11.24, "lower_mark_eV": -11.6, "upper_mark_eV": -10.9}, "O 2p": {"electrons_per_atom": 5.5, "centre_eV": -0.06, "lower_mark_eV": -0.1, "upper_mark_eV": 0.0}, "Cl 3p": {"electrons_per_atom": 5.8, "centre_eV": -3.7, "lower_mark_eV": -4.0, "upper_mark_eV": -3.4}}, "shares_within_0.3_eV_of_the_valence_band_top_percent": {"O 2p": 89, "Cl 3p": 1, "the rest": 10}, "shares_within_0.3_eV_of_the_conduction_band_bottom_percent": {"Cl 3p": 1, "O 2p": 1, "the rest": 98}, "shares_of_the_highest_filled_state_percent": {"O 2p": 90, "Cl 3p": 1, "the rest": 9}, "shares_of_the_lowest_empty_state_percent": {"the rest": 100}}, "ground_state": {"method": "r²SCAN+rVV10", "program": "our DFT code", "energy_above_hull_meV_per_atom": 0, "magnetic_order": "none"}, "notes_on_the_results": {"notes": ["The highest energy at which Rb 4p holds most of the states is −10.82 eV, and the next band begins 6.75 eV above that.", "The rest of the states lies in shells that aren't named, such as most elements' outer s, or in no orbital, as between the atoms. At the conduction-band bottom it is so large that the named shells are a poor description. Most metals' empty p shells aren't projected on, so their neighbours' counts and shares take in part of that weight."]}, "run_times": {"this_property": ["Our DFT code, r²SCAN+rVV10 single point with density of states (22 atoms, 3×3×3 k-mesh, 7×7×7 k-mesh for the density of states): 50 s on 16 vCPUs (AMD EPYC)."]}}